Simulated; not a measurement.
{"formula": "Pb4V2O4(Se2O5)(SeO3)4", "space_group": "Fdd2", "property": "an insulator's quasiparticle gap, as photoemission measures it", "method": {"name": "G₀W₀, starting from the crystal as relaxed in r²SCAN", "program": "dft", "settings": {"start": "PBE"}, "as_run": ["G₀W₀ from PBE, by the DFT code, on the structure that r²SCAN relaxed in the DFT code, with the screening's full dependence on frequency and without spin–orbit coupling or phonons."], "by_quantity": ["band gap, least direct gap: G₀W₀ from PBE"], "in_general": "One step of many-body perturbation theory corrects a starting functional's band edges for screened exchange and correlation. Excitons, phonons and spin–orbit coupling, which usually lower absorption edges, are left out. Started from r²SCAN it averaged 0.1 eV above 24 simple solids' measured gaps, and started from HSE06 0.3, scattering by 0.2. Those tests extrapolated the basis, where this calculation takes the DFT code's correction for it, and their errors needn't hold where compact d or f levels form a band edge. The DFT code calculates the quasiparticle levels. Our own scripts extrapolate them in k-points, apply the DFT code's correction for the incomplete basis, interpolate the corrections onto the crystal's denser bands, and for heavy atoms may estimate spin–orbit coupling from its effect in r²SCAN.", "caveats": ["One step of GW depends on its start. From PBE it usually leaves gaps too narrow, most with shallow filled d levels, or where it more than doubles PBE's gap."]}, "notes": ["G₀W₀ from PBE, by the DFT code, on the structure that r²SCAN relaxed in the DFT code, with the screening's full dependence on frequency and without spin–orbit coupling or phonons."], "caution": "Some of these results are doubtful; see the notes after them.", "structure": {"cell": {"a": 12.318, "b": 25.007, "c": 13.1}, "sites": [["Pb", "16b", 0.1047, 0.2106, 0], ["Pb", "16b", 0.1172, 0.1306, 0.7175], ["V", "16b", 0.11, 0.1324, 0.2564], ["Se", "16b", 0.0972, 0.0599, 0.9587], ["Se", "16b", 0.1075, 0.4495, 0.7252], ["Se", "16b", 0.1188, 0.0292, 0.5074], ["O", "8a", 0, 0, 0.4443], ["O", "16b", 0.0146, 0.4268, 0.5337], ["O", "16b", 0.0281, 0.404, 0.7908], ["O", "16b", 0.0458, 0.208, 0.5627], ["O", "16b", 0.046, 0.0582, 0.8387], ["O", "16b", 0.0598, 0.0564, 0.6112], ["O", "16b", 0.0636, 0.1671, 0.1602], ["O", "16b", 0.0692, 0.2251, 0.8038], ["O", "16b", 0.0723, 0.1563, 0.3949], ["O", "16b", 0.0737, 0.3296, 0.4644], ["O", "16b", 0.0858, 0.3698, 0.205]], "relaxed_in": "r²SCAN", "starting_structure": "a measured one from the Crystallography Open Database"}, "values": {"band_gap_by_G₀W₀_from_PBE_in_eV": 4.19, "least_direct_gap_by_G₀W₀_from_PBE_in_eV": 4.19, "excess_of_the_least_direct_gap_over_the_band_gap_by_G₀W₀_from_PBE_in_eV": 0}, "notes_on_the_results": {"notes": ["Band gap by G₀W₀: 4.19 eV, direct, at Γ. Other k-points, in another valley or along a flat band, lie so near an edge in energy that whether the gap is direct is too close to tell. Taken at face value, the conduction band is about as high at the zone-boundary point k = (0.5, 0.5, 0.5) as at Γ. In r²SCAN the conduction-band bottom is at a point near k = (0.6, 0, 0), where G₀W₀'s band is too near its own bottom to tell which is lower. Here k is in the reciprocal axes of the conventional cell.", "In PBE, G₀W₀'s two edge states lie 2.35 eV apart. With bare exact exchange in place of PBE's exchange and correlation they would lie 13.6 eV apart, so screening takes back 9.4 eV. The quasiparticles' weights Z are 0.75 at the top and 0.71 at the bottom.", "Convergence: 8 k-points, with the screening and the empty bands cut off at 100 eV, give an unconverged 4.41 eV between the final edge states. Extrapolating the mesh, from 3 and 8 points, changes that by −0.01 eV. The DFT code's own correction for the incomplete basis, taken from two further runs on that finer mesh, one without it and one with it and with the program's own choice of bands and screening cutoff, changes those states' separation by −0.22 eV. The numerical error is about ±0.25 eV, mostly from the basis. That error's share from the basis isn't measured for this crystal, but is taken as 40% of the correction, and at least 0.25 eV.", "The compact d levels of V converge very slowly with the basis in GW, so where they form a band edge, the gap rests on the DFT code's correction for that basis, and may be off by a few tenths of an eV. But its accuracy isn't established for V, where the error may be larger. Spin–orbit coupling narrows r²SCAN's gap by 0.03 eV."], "on_the_method": {"caveats": ["The compact d levels of V converge very slowly with the basis in GW, so where they form a band edge, the gap rests on the DFT code's correction for that basis, and may be off by a few tenths of an eV. But its accuracy isn't established for V, where the error may be larger.", "The numerical error is about ±0.25 eV, mostly from the basis. That error's share from the basis isn't measured for this crystal, but is taken as 40% of the correction, and at least 0.25 eV."], "uncertainty_of_the_calculation": {"band gap": "0.25 eV"}}}, "run_times": {"this_calculation": ["G₀W₀@PBE quasiparticle energies with their ground state, 2 runs (66 atoms, 2,595 bands, 100 eV screening cutoff): 19 min (3 k-points) and 46 min (2×2×2 k-mesh) on 60 vCPUs (AMD EPYC).", "G₀W₀@PBE quasiparticle energies without the basis correction, with their ground state (66 atoms, 2×2×2 k-mesh, 2,595 bands, 100 eV screening cutoff): 1.9 min on 60 vCPUs (Intel Xeon).", "G₀W₀@PBE quasiparticle energies with the basis correction, with their ground state (66 atoms, 2×2×2 k-mesh, 1,610 bands, 101 eV screening cutoff): 97 s on 60 vCPUs (Intel Xeon).", "r²SCAN+SOC single point with band energies (66 atoms, 9 k-points, with a search for the band edges over many further k-points): 2.6 min on 16 vCPUs (AMD EPYC).", "Together these used 69 vCPU-hours."]}}